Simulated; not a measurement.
{"formula": "MgTiO3", "space_group": "R-3", "property": "pair of antisites", "of": {"defect": "Mg and Ti on each other's sites", "charge": 0}, "method": {"name": "r²SCAN supercell, relaxed in a fixed cell", "program": "dft", "known_error": "It wasn't checked against measurement; in seven tests a larger cell changed it by up to 0.34 eV, and may change it by more where the two atoms aren't neighbours or leave their sites."}, "notes": ["Two nearby atoms of unlike elements, from among Mg and Ti, were exchanged in a supercell of 80 atoms that repeats every 10.1 Å, and all atoms were relaxed in the fixed cell.", "Only the neutral defect was calculated, though in a crystal with a gap a charged one may cost less.", "The remaining notes are on the crystal's structure and ground state.", "In a wide-gap oxide of Ti, V, Nb, Ta, Mo or W, the gap in r²SCAN is typically 0 to 15% below the measured edge of absorption, by our tests."], "structure": {"cell": {"a": 5.054, "c": 13.879}, "sites": [["Mg", "6c", 0, 0, 0.1454], ["Ti", "6c", 0, 0, 0.356], ["O", "18f", 0.0177, 0.3717, 0.92]], "relaxed_in": "r²SCAN", "starting_structure": "a measured one from the Crystallography Open Database"}, "values": {"energy_to_exchange_two_nearby_atoms_eV": 1.46}, "ground_state": {"method": "r²SCAN", "program": "dft", "energy_above_hull_meV_per_atom": 0, "magnetic_order": "none"}, "notes_on_the_results": {"notes": ["The pair is Mg–Ti (2.92 Å), whose exchange takes 1.46 eV.", "The mean distance to the atoms that were nearest to each site goes from 2.10 to 1.98 Å with Ti on Mg's site and from 1.86 to 1.96 Å with Mg on Ti's site.", "The crystal's gap in r²SCAN is 4.06 eV, and the swap leaves 6.0 empty states in it, about 3.5 eV above the valence band. Further empty levels lie down to about 0.2 eV under the conduction band, and its filled levels lie up to about 0.2 eV above the valence band.", "A learned potential (PET-OMat) gave DFT its first guess, and found no other low minimum by pushing the atoms around this pair, leaving aside any in which it goes back."]}, "run_times": {"this_property": ["The learned potential PET-OMat, relaxations of a supercell with an antisite pair (80 atoms, 1 defect position): 49 s on 16 vCPUs (AMD EPYC).", "r²SCAN relaxation in a fixed cell, 2 runs (80 atoms, 2×2×2 k-mesh): 37 s (4 steps) and 52 s (6 steps) on 16 vCPUs (AMD EPYC).", "r²SCAN single point, 3 runs (80 atoms): from 15 s (25 k-points) to 37 s (2×2×2 k-mesh, spin-polarised) on 16 vCPUs (AMD EPYC), summing to 84 s.", "r²SCAN single point, 2 runs (10 atoms): 2 s (4×4×4 k-mesh) and 3 s (200 k-points) on 4 vCPUs (AMD EPYC).", "Together these used 60 vCPU-minutes.", "Its runs, timed or not, include those on the perfect crystal."]}}